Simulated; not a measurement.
{"formula": "CdBeS2", "space_group": "Pna2_1", "property": "point defect", "of": {"defect": "Al on Be's site"}, "method": {"name": "r²SCAN supercell at one k-point, searched from several starting structures in PBEsol, corrected for its size, and set against HSE06's band edges", "program": "VASP 6.6.1, with our DFT code for the band edges and the permittivity, and pydefect 0.10.1 for the correction"}, "notes": ["Charges from +1 to −1 were calculated, in a supercell of 64 atoms whose images lie 11.8 Å apart. There, at one mean-value k-point, away from Γ, VASP relaxed twelve defect structures with PBEsol, and then, with r²SCAN, the best at each charge that the defect held. A relaxation stops, often at its first step in the second functional, once it is predicted to gain under 4 meV more in the first or 8 meV in the second, and that gain is counted. One that runs out of steps may have up to 50 meV left. The size correction (after Kumagai and Oba) uses a static permittivity of 8.5 to 9.1 by axis.", "The remaining notes are on the crystal's structure and ground state.", "The gap in r²SCAN is typically 20 to 30% too narrow, by our tests."], "caution": "Some of these results are doubtful; see the notes after them.", "structure": {"cell": {"a": 6.443, "b": 7.657, "c": 6.196}, "sites": [["Cd", "4a", 0.0892, 0.1223, 0], ["Be", "4a", 0.0707, 0.6257, 0.0008], ["S", "4a", 0.0502, 0.596, 0.6592], ["S", "4a", 0.1111, 0.1543, 0.5927]], "relaxed_in": "r²SCAN", "starting_structure": "a calculated one from the Alexandria database"}, "values": {"host_band_gap_eV": 3.6, "stable_charges": [1, -1], "further_charges_may_be_stable": true, "transition_levels": [{"charges": "+1/-1", "above_valence_band_eV": 3.52, "below_conduction_band_eV": 0.08}], "formation_energy_with_fermi_level_at_valence_band_top_eV": {"+1": -2.09, "-1": 4.95}, "formation_energy_with_fermi_level_in_mid_gap_eV": -0.29, "growth_for_these_energies": {"favours_the_defect": "most", "chemical_potentials_from_elements_at_0_K_eV": {"Al": -0.82, "Be": -0.82}, "in_equilibrium_with": ["the phases into which the crystal would decompose, in its place", "elemental Cd", "solid BeS from the Materials Project", "solid CdS from the Materials Project", "solid CdAl₂S₄ from the Materials Project"]}}, "ground_state": {"method": "r²SCAN", "program": "our DFT code", "energy_above_hull_meV_per_atom": 31, "magnetic_order": "none"}, "notes_on_the_results": {"notes": ["Aligned by the mean electrostatic potential, HSE06's valence-band top lies 0.41 eV below r²SCAN's, and its conduction-band bottom 0.13 eV above r²SCAN's, whose gap is 3.05 eV with the supercell's settings. Unless it is said below, a deep level stays put while those edges move, so its depth changes by that edge's shift.", "The level (+1/−1) takes more than one electron at once, but there the charge 0 lies 0.02 eV higher by a hydrogen-like estimate, so near that a negative U isn't shown.", "At a charge of +1, it has 4 S at 2.23 Å, where Be had 4 S at 2.11 to 2.14 Å. At a charge of −1, it has 3 S at 2.22 to 2.30 Å and 1 Cd at 2.59 Å, where Be had 4 S at 2.11 to 2.14 Å (of which 1 S is now 2.80 Å away), and lies 0.7 Å off the site, and one S atom has moved 1.1 Å off its site.", "These energies put the crystal 31 meV per atom above its competing phases of other formulas, so it is taken as level with them, which narrows the chemical potentials' range or fixes them.", "With the Fermi level less than 2.09 eV above the valence-band top its energy is below zero, so it would form until it had pushed the Fermi level back.", "The level (+1/−1) lies so near the conduction-band bottom that the charge −1 may not be stable. Only the nearest neighbours are listed, so longer bonds may be left out. HSE06 often makes so wide a gap too narrow, by a few tenths of an eV or, in the widest, by over 2 eV, so levels may lie further from one edge or both than is given, and one just inside the true gap may be missed. The edges' error also passes into the formation energies of charged states, and of those with a shallow or localised carrier."], "on_the_method": {"known_error": "Twenty donors' levels were 0.15 eV from measured ones on average, but the seven deeper than 0.1 eV were 0.4 off and the worst 1.4; formation energies were 0.5 eV off for Schottky and Frenkel pairs, nearly all in halides, and a like calculation of neutral oxygen vacancies was 0.8 eV off."}}, "run_times": {"this_property": ["Our DFT code, r²SCAN single point (16 atoms, 36 k-points): 12 s on 4 vCPUs (AMD EPYC).", "Our DFT code, HSE06 single point (16 atoms, 3×3×3 k-mesh): 41 s on 16 vCPUs (AMD EPYC).", "Our DFT code, r²SCAN single point with band energies (16 atoms, 64 k-points, bands at 4 k-points): 17 s on 4 vCPUs (AMD EPYC).", "Our DFT code, r²SCAN DFPT Γ-point phonons, permittivity and Born charges with their ground state (16 atoms, 36 k-points, further k-points of its own for the field's response): 2.8 min on 4 vCPUs (Intel Xeon 6975P-C).", "pydefect, finite-size charge corrections, 18 runs: 2 to 3 s each on 4 vCPUs (AMD EPYC), summing to 44 s.", "Its runs, timed or not, include those on the perfect crystal, and any on an element, but not those behind its hull of competing phases."]}}